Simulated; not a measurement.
{"subject": "Diffusion of Au along the coincidence interface of Rh(111) with β-Si3N4(0001)", "series": ["Solutes and the host's own atoms diffusing along the coincidence interface of Rh(111) with β-Si3N4(0001), in which the moving element changes", "Diffusion of Au along interfaces of Rh (fcc), in which the liner or cap changes"], "method": "Plane-wave PAW r²SCAN, at a cutoff of 510 eV, with no spin–orbit coupling, zero-point energy, tunnelling or entropy. The periodic cell has 293 sites and one defect, 13.4 Å from its images. Its size is fixed, as are the atoms at its second interface, 10.7 Å away through the Rh and 12.0 Å on the other side. The perfect crystal's cell has 108 sites, and meshes that are about as dense. A learned potential proposed the defect's forms and the hops between them, some of several atoms at once, from 4.4 Å into the Rh, where heights are negative, to 1.0 Å beyond the interface. The guest wasn't tried on the sites of the Si3N4 or inside that, where it may lie lower. An optimiser of ours then relaxed on r²SCAN's forces the forms that might be lowest, and the forms and saddles of the lowest routes, aiming at 0.03 eV/Å, on 2 k-points and with a Gaussian smearing of 0.25 eV. Those runs had no spin. It passed by those of the host's hops that the potential, corrected by the case's DFT results, put about 0.3 eV or more under their route's top. For some lesser hop it found only a path that stays under the route's top, and no saddle. Hops in which atoms pass from site to site in a ring round the cell were left out. Each relaxed hop was traced from end to end, in steps that move no atom by more than about 1 Å, so a short one may have no points but its ends and its top. No frequencies were calculated. Each energy is a single point on 19 k-points, with a search for lower electronic states, extrapolated from a smearing of 0.15 eV. There the program solves a few k-points and interpolates to the rest, and the search's trials take a coarser mesh. The other methods are such single points on r²SCAN's deciding structures, on 19 k-points, scaled to their own volume of Rh: PBEsol (480 eV, lengths × 0.9943) and RPBE (480 eV, lengths × 1.0142). Lengths, charges and moments are r²SCAN's. A route is a chain of hops that carries Au on without end, at least partly along the named direction, and its migration barrier is its highest point over that defect's lowest form. A guest and its vacancy or extra atom travel together, within about half the cell's width, so routes on which they part are left out. Each activation energy counts from the lowest state in its own cell, so where the interface binds the mover it can have a higher one than the crystal and still carry more. An activation energy adds the cost of forming that defect from the lowest state of Au in the same cell, with the host's atoms taken from or given to the perfect crystal.", "known_errors": "In random cases without a gap, a second search, twice as hard and on another potential, changed the easiest direction's value by 0.03 eV on average (2% of the mean value), and by over 0.1 eV in 4 of 32, and the other direction's by 0.02 eV on average (1% of the mean value), and by over 0.1 eV in 3 of 32. In tests, mostly of metals' grain boundaries, a new search in a cell of about twice the area changed the easiest direction's value by 0.15 eV on average (8% of the mean value), and by over 0.1 eV in 7 of 12, and the other direction's by 0.13 eV on average (6% of the mean value), and by over 0.1 eV in 3 of 11. One ordered boundary or interface at 0 K isn't a real one, which is more disordered and has many routes.", "lab_check": "This sort missed its lab check, of activation energies along wires' interfaces. Differences between liners or caps were off by 0.39 eV, or 128% of their measured size. Real liners and caps are often amorphous, and ours are crystals.", "clean_interface": {"method": "r²SCAN", "surface_cells_of_wire_and_partner": [25, 3], "angle_between_their_shortest_lattice_vectors_deg": 30.0, "wire_strain_percent": 0, "partner_principal_strains_percent": [2.0, 2.0], "wire_thickness_A": 10.7, "partner_thickness_A": 12.0, "wire_atoms_in_a_full_layer": 25, "wire_atoms_added_at_the_interface": 0, "wires_outer_layers": [{"atoms": 25, "spacing_from_the_partners_first_layer_A": 1.95}], "pairs_across_the_interface": {"Rh-N": {"shortest_A": 2.08, "within_2.56_A": {"pairs_per_nm2": 11.5, "mean_A": 2.2}}, "Rh-Si": {"shortest_A": 2.26, "within_3.04_A": {"pairs_per_nm2": 19.2, "mean_A": 2.67}}}, "work_of_separation_J_m2": 2.5, "work_of_parting_one_layer_within_the_wire_J_m2": 3.88, "found_by": "learned potentials' searches over translations and the number of the wire's atoms, with the lowest forms relaxed in r²SCAN. The orientation and termination were chosen, and the interface was kept sharp."}, "in_the_perfect_crystal": [{"defect": "Au on a site", "searched": {"PET-MAD": {"starts": 5, "forms": 1}, "r²SCAN": {"forms": 1}}, "forms": [{"form": "A", "Au": {"neighbours_A": {"Rh": [2.73, 2.73, 2.73, 2.73, 2.73, 2.73, 2.73, 2.73, 2.73, 2.73, 2.73, 2.73]}, "next_atom_beyond_those_A": 3.8, "Voronoi_volume_A3": 14.4, "from_the_nearest_Rh_site_A": 0.0, "Bader_charge_e": -0.27}, "over_the_lowest_form_eV": {"r²SCAN": 0.0}}], "lowest_form_over_the_lowest_state_of_Au_here_eV": {"r²SCAN": 0.0, "PBEsol": 0.0, "RPBE": 0.0}}, {"defect": "Au in place of Rh, with one Rh vacancy", "searched": {"PET-MAD": {"starts": 20, "forms": 5, "paths": 8}, "r²SCAN": {"forms": 2, "paths": 2, "further_tops_looked_at": 1}}, "forms": [{"form": "A", "Au": {"neighbours_A": {"Rh": [2.68, 2.68, 2.68, 2.68, 2.72, 2.72, 2.76, 2.76, 2.77, 2.77, 2.83]}, "next_atom_beyond_those_A": 3.69, "Voronoi_volume_A3": 15.6, "from_the_nearest_Rh_site_A": 0.11, "Bader_charge_e": -0.26}, "emptiest_Rh_site_before_it_was_emptied": {"neighbours_A": {"Rh": [2.69, 2.69, 2.69, 2.69, 2.69, 2.69, 2.69, 2.69, 2.69, 2.69, 2.69, 2.69]}, "next_atom_beyond_those_A": 3.8, "Voronoi_volume_A3": 13.7}, "nearest_atom_to_that_site_now_A": 2.58, "Au_to_that_A": 2.58, "over_the_lowest_form_eV": {"r²SCAN": 0.0}}, {"form": "B", "Au": {"neighbours_A": {"Rh": [2.73, 2.73, 2.73, 2.73, 2.73, 2.73, 2.73, 2.73, 2.74, 2.74, 2.75, 2.75]}, "next_atom_beyond_those_A": 3.79, "Voronoi_volume_A3": 14.4, "from_the_nearest_Rh_site_A": 0.01, "Bader_charge_e": -0.28}, "emptiest_Rh_site_before_it_was_emptied": {"neighbours_A": {"Rh": [2.69, 2.69, 2.69, 2.69, 2.69, 2.69, 2.69, 2.69, 2.69, 2.69, 2.69, 2.69]}, "next_atom_beyond_those_A": 3.8, "Voronoi_volume_A3": 13.7}, "nearest_atom_to_that_site_now_A": 2.61, "Au_to_that_A": 4.64, "over_the_lowest_form_eV": {"r²SCAN": 0.19}}], "lowest_form_over_the_lowest_state_of_Au_here_eV": {"r²SCAN": 1.56, "PBEsol": 1.79, "RPBE": 1.46}, "main_hops": [{"hop": 1, "between_forms": ["A", "A"], "atoms_that_move_A": [["Au", 2.48]], "Au_at_the_top": {"neighbours_A": {"Rh": [2.52, 2.52, 2.52, 2.52, 2.95, 2.95, 2.95, 2.95]}, "next_atom_beyond_those_A": 3.53, "Voronoi_volume_A3": 17.9, "Bader_charge_e": -0.18}, "top_over_its_two_ends_eV": {"r²SCAN": [1.28, 1.28]}, "top_over_the_lowest_form_eV": {"r²SCAN": 1.28}}, {"hop": 2, "between_forms": ["A", "B"], "atoms_that_move_A": [["Rh", 2.57]], "Rh_at_the_top": {"neighbours_A": {"Rh": [2.46, 2.46, 2.46, 2.47, 2.89, 2.9, 2.91, 2.93]}, "next_atom_beyond_those_A": 3.46, "Voronoi_volume_A3": 17.2, "Bader_charge_e": 0.08}, "top_over_its_two_ends_eV": {"r²SCAN": [1.88, 1.69]}, "top_over_the_lowest_form_eV": {"r²SCAN": 1.88}}], "lowest_route_in_any_direction": {"hops_in_a_repeat": 7, "repeat_A": 2.69, "highest_hop": 2, "migration_barrier_eV": {"r²SCAN": 1.88, "PBEsol": 2.02, "RPBE": 1.74}}}, {"defect": "Au as an interstitial, or on a site beside an interstitial Rh atom", "not_calculated": "The learned potential put this defect's forms, and any routes that it found, over 1 eV above another's."}], "at_the_interface": [{"defect": "Au on a site", "searched": {"PET-MAD": {"starts": 34, "forms": 18}, "r²SCAN": {"forms": 3}}, "forms": [{"form": "A", "Au": {"height_A": -0.85, "neighbours_A": {"Rh": [2.66, 2.67, 2.74, 2.75, 2.75, 2.75, 2.83, 2.84, 2.86], "Si": [2.85], "N": [2.96, 3.0]}, "next_atom_beyond_those_A": 3.37, "Voronoi_volume_A3": 15.9, "from_the_nearest_Rh_site_A": 0.17, "Bader_charge_e": -0.2}, "over_the_lowest_form_eV": {"r²SCAN": 0.0}}], "lowest_form_over_the_lowest_state_of_Au_here_eV": {"r²SCAN": 0.0, "PBEsol": 0.0, "RPBE": 0.0}}, {"defect": "Au in place of Rh, with one Rh vacancy", "searched": {"PET-MAD": {"starts": 292, "forms": 276, "paths": 493}, "r²SCAN": {"forms": 29, "paths": 20, "further_tops_looked_at": 4}}, "forms": [{"form": "A", "Au": {"height_A": -0.85, "neighbours_A": {"Si": [2.54], "Rh": [2.61, 2.69, 2.69, 2.77, 2.82, 2.85, 2.91, 2.91], "N": [2.95, 3.05]}, "next_atom_beyond_those_A": 3.33, "Voronoi_volume_A3": 16.4, "from_the_nearest_Rh_site_A": 0.25, "Bader_charge_e": -0.33}, "emptiest_Rh_site_before_it_was_emptied": {"height_A": -1.06, "neighbours_A": {"N": [2.18], "Si": [2.34]}, "next_atom_beyond_those_A": 2.64, "Voronoi_volume_A3": 13.1}, "nearest_atom_to_that_site_now_A": 2.08, "Au_to_that_A": 2.57, "over_the_lowest_form_eV": {"r²SCAN": 0.0}}, {"form": "B", "Au": {"height_A": -0.83, "neighbours_A": {"N": [2.25], "Rh": [2.66, 2.7, 2.7, 2.76, 2.8, 2.8, 2.9, 2.93], "Si": [2.94]}, "next_atom_beyond_those_A": 3.13, "Voronoi_volume_A3": 17.3, "from_the_nearest_Rh_site_A": 0.12, "Bader_charge_e": -0.08}, "emptiest_Rh_site_before_it_was_emptied": {"height_A": -0.9, "neighbours_A": {"N": [2.47], "Si": [2.49], "Rh": [2.64, 2.64, 2.67, 2.71, 2.71, 2.73, 2.74, 2.78, 2.81]}, "next_atom_beyond_those_A": 3.33, "Voronoi_volume_A3": 15.0}, "nearest_atom_to_that_site_now_A": 2.48, "Au_to_that_A": 2.61, "over_the_lowest_form_eV": {"r²SCAN": 0.79}}, {"form": "C", "Au": {"height_A": -0.93, "neighbours_A": {"Rh": [2.62, 2.68, 2.72, 2.76, 2.77, 2.8, 2.81, 2.9], "Si": [2.62], "N": [2.77, 3.21]}, "next_atom_beyond_those_A": 3.69, "Voronoi_volume_A3": 18.0, "from_the_nearest_Rh_site_A": 0.14, "Bader_charge_e": -0.23}, "emptiest_Rh_site_before_it_was_emptied": {"height_A": -0.85, "neighbours_A": {"N": [2.11]}, "next_atom_beyond_those_A": 2.63, "Voronoi_volume_A3": 14.3}, "nearest_atom_to_that_site_now_A": 2.26, "Au_to_that_A": 2.59, "over_the_lowest_form_eV": {"r²SCAN": 1.05}}, {"form": "D", "Au": {"height_A": -0.81, "neighbours_A": {"N": [2.34], "Si": [2.54], "Rh": [2.64, 2.79, 2.8, 2.8, 2.8, 2.84, 2.86, 2.96]}, "next_atom_beyond_those_A": 3.41, "Voronoi_volume_A3": 16.9, "from_the_nearest_Rh_site_A": 0.2, "Bader_charge_e": -0.13}, "emptiest_Rh_site_before_it_was_emptied": {"height_A": -0.9, "neighbours_A": {"N": [2.08]}, "next_atom_beyond_those_A": 2.64, "Voronoi_volume_A3": 14.3}, "nearest_atom_to_that_site_now_A": 2.17, "Au_to_that_A": 2.48, "over_the_lowest_form_eV": {"r²SCAN": 1.48}}, {"form": "E", "Au": {"height_A": -0.88, "neighbours_A": {"Si": [2.51], "N": [2.63, 3.32], "Rh": [2.69, 2.69, 2.76, 2.77, 2.78, 2.82, 2.83, 2.86, 3.05]}, "next_atom_beyond_those_A": 3.66, "Voronoi_volume_A3": 16.5, "from_the_nearest_Rh_site_A": 0.04, "Bader_charge_e": -0.28}, "emptiest_Rh_site_before_it_was_emptied": {"height_A": -1.17, "neighbours_A": {"Si": [2.26], "Rh": [2.57, 2.58, 2.63, 2.64, 2.65, 2.67, 2.67, 2.68, 2.88]}, "next_atom_beyond_those_A": 3.03, "Voronoi_volume_A3": 13.5}, "nearest_atom_to_that_site_now_A": 1.96, "Au_to_that_A": 4.56, "host_atoms_well_off_their_sites": 1, "over_the_lowest_form_eV": {"r²SCAN": 1.55}}], "lowest_form_over_the_lowest_state_of_Au_here_eV": {"r²SCAN": 0.66, "PBEsol": 0.69, "RPBE": 0.63}, "main_hops": [{"hop": 1, "between_forms": ["B", "C"], "atoms_that_move_A": [["Au", 2.49]], "Au_at_the_top": {"height_A": -0.55, "neighbours_A": {"Rh": [2.53, 2.53, 2.74], "N": [2.73, 2.95, 3.1], "Si": [3.0, 3.09]}, "next_atom_beyond_those_A": 3.32, "Voronoi_volume_A3": 20.0, "Bader_charge_e": -0.03}, "top_over_its_two_ends_eV": {"r²SCAN": [1.15, 0.88]}, "top_over_the_lowest_form_eV": {"r²SCAN": 1.93}}, {"hop": 2, "between_forms": ["C", "one that isn't listed"], "atoms_that_move_A": [["Rh", 2.67]], "Rh_at_the_top": {"height_A": -0.94, "neighbours_A": {"N": [2.11], "Si": [2.4], "Rh": [2.48, 2.53], "Au": [2.58]}, "next_atom_beyond_those_A": 2.85, "Voronoi_volume_A3": 17.0, "Bader_charge_e": 0.03}, "top_over_the_lowest_form_eV": {"r²SCAN": 2.19}}, {"hop": 3, "between_forms": ["one that isn't listed", "one that isn't listed"], "atoms_that_move_A": [["Rh", 2.87]], "Rh_at_the_top": {"height_A": -1.26, "neighbours_A": {"Si": [2.28], "Rh": [2.52, 2.53, 2.53, 2.74, 2.78], "Au": [2.78]}, "next_atom_beyond_those_A": 3.02, "Voronoi_volume_A3": 16.7, "Bader_charge_e": -0.42, "moment_muB": 0.35}, "top_over_the_lowest_form_eV": {"r²SCAN": 2.22}}, {"hop": 4, "between_forms": ["one that isn't listed", "one that isn't listed"], "atoms_that_move_A": [["Rh", 2.31]], "Rh_at_the_top": {"height_A": -0.91, "neighbours_A": {"N": [2.01]}, "next_atom_beyond_those_A": 2.44, "Voronoi_volume_A3": 16.4, "Bader_charge_e": 0.28, "moment_muB": 0.65}, "top_over_the_lowest_form_eV": {"r²SCAN": 2.25}}, {"hop": 5, "between_forms": ["E", "D"], "atoms_that_move_A": [["Rh", 1.91]], "Rh_at_the_top": {"height_A": -0.9, "neighbours_A": {"Si": [2.24], "Rh": [2.53, 2.58, 2.61, 2.85], "N": [2.7]}, "next_atom_beyond_those_A": 2.99, "Voronoi_volume_A3": 16.6, "Bader_charge_e": -0.4}, "top_over_its_two_ends_eV": {"r²SCAN": [0.75, 0.82]}, "top_over_the_lowest_form_eV": {"r²SCAN": 2.3}}], "lowest_route_along_[-101]": {"hops_in_a_repeat": 55, "repeat_A": {"[-101]": 13.44, "[1-21]": 0.01}, "highest_hop": 5, "migration_barrier_eV": {"r²SCAN": 2.3, "PBEsol": 2.62, "RPBE": 2.01}}, "lowest_route_along_[1-21]": {"hops_in_a_repeat": 55, "repeat_A": {"[-101]": 6.72, "[1-21]": 11.63}, "highest_hop": 5, "migration_barrier_eV": {"r²SCAN": 2.3, "PBEsol": 2.62, "RPBE": 2.01}}}, {"defect": "Au as an interstitial, or on a site beside an interstitial Rh atom", "searched": {"PET-MAD": {"starts": 269, "forms": 101, "paths": 758}, "r²SCAN": {"forms": 10, "paths": 6, "further_tops_looked_at": 1}}, "forms": [{"form": "A", "Au": {"height_A": -0.95, "neighbours_A": {"Rh": [2.6, 2.61, 2.62, 2.74, 2.76, 2.77, 2.77, 2.78, 2.78], "N": [3.04, 3.13, 3.14, 3.19]}, "next_atom_beyond_those_A": 3.69, "Voronoi_volume_A3": 15.8, "from_the_nearest_Rh_site_A": 0.11, "Bader_charge_e": -0.17}, "Rh_atom_farthest_off_a_site": {"height_A": 0.98, "neighbours_A": {"N": [2.01, 2.18, 2.19]}, "next_atom_beyond_those_A": 2.44, "Voronoi_volume_A3": 14.0, "from_the_nearest_Rh_site_A": 2.41}, "Au_to_that_A": 4.82, "host_atoms_well_off_their_sites": 2, "over_the_lowest_form_eV": {"r²SCAN": 0.0}}, {"form": "B", "Au": {"height_A": -0.88, "neighbours_A": {"N": [2.26], "Rh": [2.67, 2.71, 2.74, 2.76, 2.77, 2.8, 2.82, 2.85, 2.86]}, "next_atom_beyond_those_A": 3.19, "Voronoi_volume_A3": 15.6, "from_the_nearest_Rh_site_A": 0.03, "Bader_charge_e": -0.07}, "Rh_atom_farthest_off_a_site": {"height_A": 0.95, "neighbours_A": {"N": [2.08, 2.12, 2.38], "Si": [2.3], "Rh": [2.45]}, "next_atom_beyond_those_A": 2.65, "Voronoi_volume_A3": 14.0, "from_the_nearest_Rh_site_A": 2.17}, "Au_to_that_A": 3.35, "host_atoms_well_off_their_sites": 1, "over_the_lowest_form_eV": {"r²SCAN": 1.16}}, {"form": "C", "Au": {"height_A": -1.22, "neighbours_A": {"Rh": [2.53, 2.61, 2.62, 2.63, 2.73, 2.73, 2.75, 2.76, 2.76, 2.88], "N": [2.64]}, "next_atom_beyond_those_A": 3.3, "Voronoi_volume_A3": 14.6, "from_the_nearest_Rh_site_A": 0.34, "Bader_charge_e": -0.19}, "Rh_atom_farthest_off_a_site": {"height_A": 0.72, "neighbours_A": {"N": [2.06, 2.13, 2.16, 2.44], "Si": [2.32, 2.36, 2.68], "Rh": [2.46, 2.62], "Au": [2.53]}, "next_atom_beyond_those_A": 3.24, "Voronoi_volume_A3": 11.2, "from_the_nearest_Rh_site_A": 2.09}, "Au_to_that_A": 2.53, "host_atoms_well_off_their_sites": 1, "over_the_lowest_form_eV": {"r²SCAN": 2.77}}, {"form": "D", "Au": {"height_A": 0.23, "neighbours_A": {"N": [2.14, 2.32], "Rh": [2.42, 2.49, 2.71, 2.75], "Si": [2.65]}, "next_atom_beyond_those_A": 2.87, "Voronoi_volume_A3": 14.3, "from_the_nearest_Rh_site_A": 1.32, "Bader_charge_e": 0.08}, "host_atoms_well_off_their_sites": 2, "over_the_lowest_form_eV": {"r²SCAN": 3.38}}], "lowest_form_over_the_lowest_state_of_Au_here_eV": {"r²SCAN": 0.72, "PBEsol": 0.66, "RPBE": 0.71}, "main_hops": [{"hop": 1, "between_forms": ["D", "D"], "atoms_that_move_A": [["Au", 1.68], ["Rh", 1.13], ["Rh", 1.11], ["Rh", 1.01], ["Rh", 1.01]], "Au_at_the_top": {"height_A": 0.58, "neighbours_A": {"N": [2.06, 2.54, 2.68, 2.7], "Rh": [2.42, 2.48, 2.5], "Si": [2.54, 2.59, 2.7]}, "next_atom_beyond_those_A": 3.3, "Voronoi_volume_A3": 13.8, "Bader_charge_e": -0.06}, "top": "A saddle that converged only to 0.12 eV/Å.", "top_over_its_two_ends_eV": {"r²SCAN": [0.53, 0.53]}, "top_over_the_lowest_form_eV": {"r²SCAN": 3.91}}, {"hop": 2, "between_forms": ["C", "B"], "atoms_that_move_A": [["Rh", 2.85]], "Rh_at_the_top": {"height_A": 0.52, "neighbours_A": {"N": [1.94, 2.26], "Si": [2.17, 2.36], "Rh": [2.42, 2.55], "Au": [2.43]}, "next_atom_beyond_those_A": 2.93, "Voronoi_volume_A3": 13.2, "Bader_charge_e": -0.15}, "top_over_its_two_ends_eV": {"r²SCAN": [1.43, 3.04]}, "top_over_the_lowest_form_eV": {"r²SCAN": 4.2}}], "lowest_route_along_[-101]": {"hops_in_a_repeat": 15, "repeat_A": {"[-101]": 6.72, "[1-21]": 11.64}, "highest_hop": 2, "migration_barrier_eV": {"r²SCAN": 4.2, "RPBE": 3.71}}, "lowest_route_along_[1-21]": {"hops_in_a_repeat": 15, "repeat_A": {"[-101]": 6.72, "[1-21]": 11.64}, "highest_hop": 2, "migration_barrier_eV": {"r²SCAN": 4.2, "RPBE": 3.71}}}], "result": {"in the perfect crystal": {"carried_in_r²SCAN_by": "Au in place of Rh, with one Rh vacancy", "activation_energy_eV": {"r²SCAN": 3.44, "PBEsol": 3.81, "RPBE": 3.19}}, "along [-101]": {"carried_in_r²SCAN_by": "Au in place of Rh, with one Rh vacancy", "activation_energy_eV": {"r²SCAN": 2.95, "PBEsol": 3.31, "RPBE": 2.64}}, "along [1-21]": {"carried_in_r²SCAN_by": "Au in place of Rh, with one Rh vacancy", "activation_energy_eV": {"r²SCAN": 2.95, "PBEsol": 3.31, "RPBE": 2.64}}, "segregation_energy_eV_negative_if_bound": {"r²SCAN": -0.79, "PBEsol": -0.78, "RPBE": -0.72}, "easiest_top_over_the_lowest_state_in_the_perfect_crystal_eV": {"r²SCAN": 2.17, "PBEsol": 2.53, "RPBE": 1.92}, "easiest_direction_less_the_perfect_crystal_eV": {"r²SCAN": -0.48, "PBEsol": -0.5, "RPBE": -0.55}, "agreement": "The methods agree on the sign. In r²SCAN, PBEsol and RPBE the activation energy is lower along the interface. They span 0.07 eV, or 13% of the largest.", "with_the_segregation_energy_counted": {"about": "That difference plus the segregation energy is the change in the activation energy of the flux of Au, while it's dilute and in equilibrium with the perfect crystal. A strongly bound one soon fills its sites, and then gains less.", "easiest_direction_less_the_perfect_crystal_eV": {"r²SCAN": -1.27, "PBEsol": -1.28, "RPBE": -1.27}, "agreement": "The methods agree on the sign. In r²SCAN, PBEsol and RPBE that flux has a lower activation energy along the interface. They span 0.01 eV, or 1% of the largest."}, "log10_rates": {"about": "The common logarithm of (kT/h) exp(−E/kT), per second, with that activation energy as E. The prefactor is assumed, and entropies and correlation are left out, so it may be off by a few powers of ten.", "at_100_C": {"easiest direction": {"r²SCAN": -27.0, "PBEsol": -31.8, "RPBE": -22.8, "spread": 9.0}, "perfect crystal": {"r²SCAN": -33.6, "PBEsol": -38.6, "RPBE": -30.2, "spread": 8.4}}, "at_400_C": {"easiest direction": {"r²SCAN": -8.9, "PBEsol": -11.6, "RPBE": -6.6, "spread": 5.0}, "perfect crystal": {"r²SCAN": -12.6, "PBEsol": -15.4, "RPBE": -10.7, "spread": 4.7}}}}, "structures": {"of": "Au in place of Rh, with one Rh vacancy, at the interface, relaxed in r²SCAN", "cell_A": [[13.4368, 0.0, 0.0], [-6.7184, 11.6366, 0.0], [0.0, 0.0, 22.7301]], "interface_at_z_A": 11.37, "symbols": "Si Si Si N N N N Si Si Si N N N N Si Si Si N N N N Si Si Si N N N N Si Si Si N N N N Si Si Si N N N N Rh Rh Rh Rh Rh Rh Rh Rh Rh Rh Rh Rh Rh Rh Rh Rh Rh Rh Rh Rh Rh Rh Rh Rh Rh Si Si Si N N N N Si Si Si N N N N Si Si Si N N N N Si Si Si N N N N Si Si Si N N N N Si Si Si N N N N Si Si Si N N N N Si Si Si N N N N Si Si Si N N N N Si Si Si N N N N Si Si Si N N N N Si Si Si N N N N Si Si Si N N N N Si Si Si N N N N Si Si Si N N N N Si Si Si N N N N Si Si Si N N N N Si Si Si N N N N Rh Rh Rh Rh Rh Rh Rh Rh Rh Rh Rh Rh Rh Rh Rh Rh Rh Rh Rh Rh Rh Rh Rh Rh Rh Rh Rh Rh Rh Rh Rh Rh Rh Rh Rh Rh Rh Rh Rh Rh Rh Rh Rh Rh Rh Rh Rh Rh Rh Rh Rh Rh Rh Rh Rh Rh Rh Rh Rh Rh Rh Rh Rh Rh Rh Rh Rh Rh Rh Rh Rh Rh Rh Rh Rh Rh Rh Rh Rh Rh Rh Rh Rh Rh Rh Rh Rh Rh Rh Rh Rh Rh Rh Rh Rh Rh Rh Rh Au", "lowest_form_A": [[5.54, 6.32, 21.01], [5.15, 9.35, 21.0], [2.75, 7.55, 20.96], [4.5, 7.74, 21.07], [11.21, 1.06, 20.9], [6.91, 1.42, 20.9], [2.03, 9.16, 20.9], [-1.2, 10.26, 21.0], [5.16, 1.6, 20.96], [-4.02, 11.43, 21.01], [-2.27, 11.63, 21.07], [4.49, 4.95, 20.89], [0.19, 5.29, 20.89], [2.04, 1.4, 20.89], [-1.2, 2.49, 20.96], [-1.53, 5.52, 21.01], [9.48, 3.67, 21.0], [-2.23, 3.91, 21.07], [-2.25, 8.87, 20.9], [6.88, 9.14, 20.9], [8.8, 5.27, 20.9], [7.87, 1.4, 22.33], [1.57, 10.0, 22.33], [10.71, 0.25, 22.33], [8.96, 0.0, 22.29], [2.17, 6.68, 22.28], [6.59, 6.1, 22.42], [4.6, 10.22, 22.42], [1.18, 5.32, 22.3], [1.52, 2.25, 22.3], [4.01, 4.08, 22.3], [2.24, 3.88, 22.2], [-4.73, 10.64, 22.42], [-0.17, 10.3, 22.42], [4.7, 2.54, 22.28], [7.78, 9.15, 22.37], [8.34, 6.04, 22.37], [-2.68, 8.09, 22.37], [-4.48, 7.76, 22.28], [9.01, 2.75, 22.42], [-0.16, 2.42, 22.28], [-1.86, 6.54, 22.42], [-5.71, 11.63, 1.37], [-0.47, 2.35, 1.54], [-1.8, 4.59, 1.66], [-3.11, 6.84, 1.65], [-4.36, 9.4, 1.65], [3.65, 0.03, 1.66], [2.27, 2.32, 1.72], [0.87, 4.64, 1.72], [-0.51, 6.89, 1.37], [-1.77, 9.26, 1.48], [-0.43, 11.61, 1.4], [4.92, 2.31, 1.54], [3.58, 4.69, 1.72], [2.26, 6.99, 1.54], [0.9, 9.22, 1.62], [8.96, 0.0, 1.68], [7.53, 2.38, 1.62], [6.22, 4.76, 1.37], [4.87, 7.02, 1.66], [3.6, 9.34, 1.4], [11.73, 0.05, 1.62], [10.27, 2.33, 1.4], [8.9, 4.66, 1.48], [7.47, 7.04, 1.65], [6.3, 9.36, 1.48], [5.61, 6.37, 12.32], [5.21, 9.52, 12.32], [2.84, 7.52, 12.36], [4.6, 7.84, 12.38], [11.23, 1.23, 12.39], [6.77, 1.53, 12.39], [2.18, 9.1, 12.38], [-1.14, 10.34, 12.19], [5.1, 1.78, 12.34], [-4.04, 11.45, 12.3], [-2.28, 11.74, 12.2], [4.48, 5.03, 12.3], [0.14, 5.27, 12.27], [1.93, 1.36, 12.34], [-1.21, 2.61, 12.39], [-1.58, 5.58, 12.3], [9.3, 3.75, 12.34], [11.07, 3.98, 12.39], [-2.14, 8.89, 12.18], [6.94, 9.34, 12.26], [8.68, 5.34, 12.32], [7.87, 1.44, 13.68], [1.54, 10.06, 13.64], [10.68, 0.28, 13.68], [8.94, 0.05, 13.6], [2.25, 6.68, 13.76], [6.53, 6.39, 13.79], [4.71, 10.33, 13.76], [1.18, 5.3, 13.67], [1.51, 2.31, 13.7], [3.93, 4.15, 13.71], [2.22, 3.91, 13.6], [-4.44, 10.61, 13.76], [-0.22, 10.27, 13.69], [4.61, 2.55, 13.8], [7.94, 9.24, 13.68], [8.25, 6.24, 13.72], [-2.71, 8.03, 13.64], [-4.46, 7.83, 13.62], [8.88, 2.88, 13.76], [-0.21, 2.57, 13.8], [-2.02, 6.43, 13.74], [5.5, 6.39, 15.2], [5.19, 9.42, 15.17], [2.71, 7.61, 15.17], [4.46, 7.81, 15.15], [11.18, 1.08, 15.17], [6.92, 1.47, 15.16], [1.98, 9.21, 15.14], [-1.2, 10.26, 15.14], [5.18, 1.66, 15.18], [-3.98, 11.49, 15.18], [4.48, 0.05, 15.14], [4.47, 4.97, 15.17], [0.21, 5.36, 15.14], [1.99, 1.45, 15.16], [-1.23, 2.51, 15.2], [-1.54, 5.54, 15.17], [9.43, 3.74, 15.18], [11.18, 3.93, 15.15], [-2.22, 8.84, 15.13], [6.94, 9.24, 15.14], [8.73, 5.35, 15.16], [7.91, 1.45, 16.59], [1.52, 10.06, 16.58], [10.69, 0.22, 16.6], [8.95, 0.03, 16.58], [2.22, 6.76, 16.61], [6.49, 6.36, 16.64], [4.71, 10.26, 16.62], [1.19, 5.33, 16.59], [1.52, 2.3, 16.6], [3.98, 4.1, 16.6], [2.23, 3.91, 16.58], [-4.49, 10.64, 16.62], [-0.23, 10.24, 16.6], [4.7, 2.5, 16.63], [7.92, 9.21, 16.59], [8.25, 6.19, 16.61], [-2.73, 7.99, 16.58], [-4.48, 7.8, 16.58], [8.93, 2.89, 16.62], [-0.24, 2.48, 16.63], [-2.01, 6.39, 16.62], [5.52, 6.36, 18.09], [5.18, 9.39, 18.07], [2.72, 7.59, 18.06], [4.47, 7.78, 18.08], [11.2, 1.05, 18.05], [6.94, 1.46, 18.04], [1.99, 9.2, 18.03], [-1.2, 10.24, 18.06], [5.18, 1.63, 18.06], [-4.0, 11.46, 18.08], [4.47, 0.02, 18.08], [4.49, 4.93, 18.05], [0.21, 5.35, 18.04], [1.99, 1.43, 18.04], [-1.21, 2.48, 18.07], [-1.54, 5.52, 18.07], [9.44, 3.71, 18.07], [-2.25, 3.91, 18.08], [-2.23, 8.81, 18.04], [6.94, 9.22, 18.04], [8.72, 5.32, 18.05], [7.92, 1.43, 19.48], [1.52, 10.04, 19.48], [10.7, 0.19, 19.48], [8.95, 0.01, 19.51], [2.23, 6.74, 19.49], [6.51, 6.33, 19.54], [4.7, 10.22, 19.52], [1.2, 5.32, 19.47], [1.52, 2.28, 19.48], [3.99, 4.08, 19.48], [2.23, 3.89, 19.49], [-4.5, 10.61, 19.53], [-0.23, 10.23, 19.52], [4.7, 2.47, 19.5], [7.91, 9.18, 19.49], [8.26, 6.16, 19.5], [-2.73, 7.97, 19.48], [-4.48, 7.77, 19.51], [8.96, 2.86, 19.52], [-0.23, 2.46, 19.5], [-2.01, 6.37, 19.53], [-4.47, 10.86, 3.8], [0.9, 1.51, 3.78], [-0.47, 3.82, 3.82], [-1.78, 6.18, 3.81], [-3.1, 8.49, 3.74], [-1.77, 10.84, 3.8], [3.63, 1.53, 3.83], [2.24, 3.86, 3.88], [0.89, 6.21, 3.78], [-0.45, 8.5, 3.8], [0.89, 10.83, 3.8], [6.29, 1.51, 3.69], [4.95, 3.86, 3.76], [3.56, 6.23, 3.83], [2.25, 8.54, 3.69], [3.59, 10.84, 3.8], [8.95, 1.54, 3.81], [7.61, 3.87, 3.81], [6.26, 6.19, 3.8], [4.91, 8.53, 3.8], [6.28, 10.85, 3.81], [11.62, 1.53, 3.7], [10.3, 3.84, 3.8], [8.93, 6.16, 3.75], [7.61, 8.55, 3.75], [-3.12, 10.04, 5.97], [2.24, 0.75, 5.97], [0.89, 3.07, 6.03], [-0.42, 5.4, 5.96], [-1.78, 7.72, 5.98], [-0.46, 10.05, 5.99], [4.95, 0.74, 5.98], [3.59, 3.05, 6.02], [2.26, 5.41, 6.02], [0.9, 7.73, 5.97], [2.22, 10.05, 5.96], [7.62, 0.75, 5.97], [6.28, 3.05, 5.98], [4.92, 5.38, 5.96], [3.57, 7.74, 5.99], [4.93, 10.05, 6.0], [10.32, 0.74, 5.96], [8.98, 3.08, 5.99], [7.61, 5.4, 5.96], [6.28, 7.73, 5.96], [-5.82, 10.06, 5.98], [12.98, 0.75, 6.0], [11.65, 3.04, 5.99], [10.3, 5.4, 5.96], [-4.48, 7.73, 5.88], [-1.8, 9.29, 8.2], [3.61, -0.05, 8.15], [2.29, 2.25, 8.23], [0.92, 4.61, 8.18], [-0.41, 6.96, 8.16], [0.85, 9.26, 8.15], [6.26, -0.01, 8.13], [4.97, 2.28, 8.24], [3.6, 4.6, 8.18], [2.24, 6.92, 8.28], [3.54, 9.24, 8.17], [8.96, -0.06, 8.16], [7.68, 2.31, 8.18], [6.28, 4.58, 8.13], [4.92, 6.9, 8.1], [6.27, 9.23, 8.18], [4.95, 11.54, 8.22], [10.35, 2.26, 8.16], [9.0, 4.63, 8.17], [7.65, 6.96, 8.14], [-4.47, 9.23, 8.13], [0.88, -0.03, 8.14], [-0.41, 2.28, 8.27], [-1.74, 4.62, 8.1], [-3.18, 6.96, 8.13], [-0.63, 8.51, 10.52], [3.65, 1.41, 10.4], [2.28, 3.77, 10.33], [0.82, 6.14, 10.49], [2.09, 8.54, 10.36], [6.44, 1.62, 10.34], [4.98, 3.83, 10.61], [3.48, 6.03, 10.55], [4.8, 8.34, 10.29], [3.62, 10.74, 10.38], [9.04, 1.51, 10.31], [7.71, 3.86, 10.42], [6.32, 6.13, 10.19], [7.58, 8.44, 10.48], [6.31, 10.74, 10.49], [11.66, 1.36, 10.38], [10.48, 3.8, 10.31], [8.97, 6.16, 10.45], [-3.2, 8.51, 10.41], [-4.51, 10.74, 10.19], [0.97, 1.43, 10.52], [-0.28, 3.76, 10.52], [-1.82, 6.22, 10.16], [0.71, 10.84, 10.52]], "top_of_the_easiest_route_A": [[5.54, 6.32, 21.01], [5.15, 9.35, 21.0], [2.75, 7.55, 20.96], [4.5, 7.74, 21.07], [11.21, 1.06, 20.9], [6.91, 1.42, 20.9], [2.03, 9.16, 20.9], [-1.2, 10.26, 21.0], [5.16, 1.6, 20.96], [-4.02, 11.43, 21.01], [-2.27, 11.63, 21.07], [4.49, 4.95, 20.89], [0.19, 5.29, 20.89], [2.04, 1.4, 20.89], [-1.2, 2.49, 20.96], [-1.53, 5.52, 21.01], [9.48, 3.67, 21.0], [-2.23, 3.91, 21.07], [-2.25, 8.87, 20.9], [6.88, 9.14, 20.9], [8.8, 5.27, 20.9], [7.87, 1.4, 22.33], [1.57, 10.0, 22.33], [10.71, 0.25, 22.33], [8.96, 0.0, 22.29], [2.17, 6.68, 22.28], [6.59, 6.1, 22.42], [4.6, 10.22, 22.42], [1.18, 5.32, 22.3], [1.52, 2.25, 22.3], [4.01, 4.08, 22.3], [2.24, 3.88, 22.2], [-4.73, 10.64, 22.42], [-0.17, 10.3, 22.42], [4.7, 2.54, 22.28], [7.78, 9.15, 22.37], [8.34, 6.04, 22.37], [-2.68, 8.09, 22.37], [-4.48, 7.76, 22.28], [9.01, 2.75, 22.42], [-0.16, 2.42, 22.28], [-1.86, 6.54, 22.42], [-5.71, 11.63, 1.37], [-0.47, 2.35, 1.54], [-1.8, 4.59, 1.66], [-3.11, 6.84, 1.65], [-4.36, 9.4, 1.65], [3.65, 0.03, 1.66], [2.27, 2.32, 1.72], [0.87, 4.64, 1.72], [-0.51, 6.89, 1.37], [-1.77, 9.26, 1.48], [-0.43, 11.61, 1.4], [4.92, 2.31, 1.54], [3.58, 4.69, 1.72], [2.26, 6.99, 1.54], [0.9, 9.22, 1.62], [8.96, 0.0, 1.68], [7.53, 2.38, 1.62], [6.22, 4.76, 1.37], [4.87, 7.02, 1.66], [3.6, 9.34, 1.4], [11.73, 0.05, 1.62], [10.27, 2.33, 1.4], [8.9, 4.66, 1.48], [7.47, 7.04, 1.65], [6.3, 9.36, 1.48], [5.58, 6.36, 12.31], [5.18, 9.53, 12.3], [2.81, 7.52, 12.36], [4.58, 7.84, 12.38], [11.17, 1.23, 12.38], [6.76, 1.47, 12.4], [2.13, 9.09, 12.37], [-1.28, 10.14, 12.39], [5.08, 1.67, 12.36], [-4.05, 11.4, 12.3], [-2.26, 11.62, 12.38], [4.46, 5.01, 12.28], [0.11, 5.28, 12.28], [2.02, 1.36, 12.24], [-1.25, 2.6, 12.38], [-1.62, 5.59, 12.32], [9.28, 3.75, 12.33], [11.05, 3.98, 12.39], [-2.42, 8.9, 12.32], [6.92, 9.35, 12.24], [8.67, 5.35, 12.31], [7.86, 1.43, 13.68], [1.54, 10.03, 13.66], [10.66, 0.27, 13.68], [8.92, 0.02, 13.61], [2.23, 6.67, 13.76], [6.48, 6.35, 13.78], [4.7, 10.32, 13.76], [1.16, 5.29, 13.67], [1.52, 2.28, 13.65], [3.92, 4.12, 13.69], [2.2, 3.89, 13.57], [-4.53, 10.63, 13.78], [-0.22, 10.17, 13.75], [4.6, 2.52, 13.78], [7.89, 9.24, 13.69], [8.21, 6.21, 13.72], [-2.82, 8.0, 13.7], [-4.56, 7.8, 13.68], [8.86, 2.87, 13.76], [-0.21, 2.51, 13.76], [-2.06, 6.42, 13.77], [5.48, 6.37, 15.2], [5.16, 9.41, 15.17], [2.7, 7.59, 15.18], [4.44, 7.79, 15.15], [11.16, 1.07, 15.17], [6.91, 1.45, 15.17], [1.98, 9.2, 15.16], [-1.23, 10.22, 15.19], [5.17, 1.64, 15.18], [-4.01, 11.48, 15.19], [4.46, 0.02, 15.16], [4.45, 4.94, 15.16], [0.2, 5.34, 15.14], [1.98, 1.45, 15.14], [-1.23, 2.48, 15.18], [-1.56, 5.53, 15.18], [9.41, 3.72, 15.18], [11.17, 3.91, 15.15], [-2.28, 8.82, 15.18], [6.91, 9.23, 15.15], [8.7, 5.33, 15.17], [7.9, 1.44, 16.6], [1.51, 10.05, 16.59], [10.68, 0.21, 16.6], [8.94, 0.02, 16.59], [2.2, 6.75, 16.61], [6.47, 6.34, 16.63], [4.69, 10.24, 16.63], [1.18, 5.32, 16.59], [1.51, 2.29, 16.59], [3.96, 4.09, 16.6], [2.22, 3.9, 16.58], [-4.52, 10.63, 16.63], [-0.24, 10.21, 16.63], [4.69, 2.49, 16.63], [7.89, 9.2, 16.6], [8.22, 6.17, 16.61], [-2.76, 7.97, 16.61], [-4.51, 7.78, 16.61], [8.93, 2.87, 16.62], [-0.24, 2.46, 16.62], [-2.02, 6.36, 16.64], [5.51, 6.35, 18.09], [5.17, 9.38, 18.07], [2.72, 7.58, 18.06], [4.46, 7.77, 18.08], [11.2, 1.04, 18.05], [6.93, 1.45, 18.05], [1.99, 9.18, 18.04], [-1.22, 10.23, 18.08], [5.17, 1.62, 18.06], [-4.01, 11.46, 18.08], [4.46, 0.01, 18.09], [4.48, 4.92, 18.04], [0.2, 5.33, 18.04], [1.99, 1.42, 18.03], [-1.22, 2.47, 18.06], [-1.55, 5.51, 18.08], [9.44, 3.7, 18.07], [-2.25, 3.89, 18.08], [-2.24, 8.8, 18.06], [6.92, 9.21, 18.05], [8.71, 5.3, 18.05], [7.92, 1.43, 19.48], [1.52, 10.04, 19.48], [10.7, 0.19, 19.48], [8.95, 0.01, 19.51], [2.23, 6.74, 19.49], [6.5, 6.32, 19.53], [4.69, 10.22, 19.53], [1.19, 5.31, 19.47], [1.52, 2.27, 19.48], [3.98, 4.07, 19.48], [2.23, 3.89, 19.49], [-4.51, 10.61, 19.53], [-0.23, 10.23, 19.52], [4.7, 2.46, 19.5], [7.9, 9.18, 19.49], [8.25, 6.15, 19.5], [-2.74, 7.96, 19.5], [-4.49, 7.76, 19.52], [8.96, 2.85, 19.52], [-0.23, 2.46, 19.49], [-2.02, 6.36, 19.54], [-4.46, 10.87, 3.8], [0.9, 1.52, 3.78], [-0.46, 3.83, 3.83], [-1.77, 6.19, 3.79], [-3.1, 8.51, 3.75], [-1.77, 10.86, 3.8], [3.64, 1.54, 3.83], [2.25, 3.86, 3.88], [0.89, 6.22, 3.76], [-0.44, 8.51, 3.8], [0.89, 10.84, 3.8], [6.3, 1.52, 3.7], [4.96, 3.87, 3.76], [3.57, 6.24, 3.83], [2.26, 8.55, 3.68], [3.6, 10.85, 3.8], [8.98, 1.56, 3.8], [7.62, 3.88, 3.81], [6.26, 6.2, 3.79], [4.92, 8.54, 3.8], [6.3, 10.86, 3.82], [11.64, 1.54, 3.7], [10.31, 3.86, 3.8], [8.93, 6.18, 3.75], [7.62, 8.56, 3.74], [-3.12, 10.07, 5.98], [2.26, 0.77, 5.98], [0.9, 3.09, 6.02], [-0.42, 5.43, 5.96], [-1.77, 7.75, 5.98], [-0.44, 10.08, 5.97], [4.96, 0.76, 6.01], [3.61, 3.06, 6.02], [2.27, 5.43, 6.01], [0.91, 7.75, 5.96], [2.25, 10.07, 5.96], [7.65, 0.78, 5.95], [6.29, 3.07, 5.98], [4.94, 5.39, 5.95], [3.58, 7.76, 5.99], [4.96, 10.06, 6.0], [10.34, 0.75, 5.95], [8.99, 3.1, 5.99], [7.62, 5.4, 5.96], [6.29, 7.74, 5.96], [-5.8, 10.09, 5.97], [13.02, 0.76, 6.03], [11.66, 3.06, 5.98], [10.31, 5.42, 5.95], [-4.47, 7.75, 5.88], [-1.84, 9.33, 8.18], [3.56, -0.03, 8.2], [2.25, 2.3, 8.17], [0.92, 4.65, 8.16], [-0.43, 6.99, 8.13], [0.88, 9.3, 8.13], [6.34, 0.01, 8.15], [4.95, 2.31, 8.27], [3.61, 4.62, 8.16], [2.24, 6.95, 8.26], [3.58, 9.27, 8.15], [9.02, -0.02, 8.12], [7.7, 2.34, 8.18], [6.28, 4.59, 8.12], [4.94, 6.91, 8.09], [6.29, 9.25, 8.19], [4.99, 11.55, 8.21], [10.38, 2.28, 8.15], [9.02, 4.65, 8.17], [7.67, 6.96, 8.14], [-4.51, 9.23, 8.07], [0.93, -0.05, 8.23], [-0.4, 2.3, 8.27], [-1.74, 4.63, 8.08], [-3.16, 6.99, 8.13], [-1.66, 11.1, 10.33], [3.59, 1.68, 10.46], [2.26, 3.86, 10.3], [0.82, 6.16, 10.49], [2.16, 8.57, 10.33], [0.99, 10.89, 10.28], [6.5, 1.61, 10.37], [5.0, 3.9, 10.56], [3.48, 6.07, 10.53], [4.82, 8.35, 10.29], [3.71, 10.75, 10.4], [9.09, 1.5, 10.32], [7.72, 3.87, 10.41], [6.34, 6.12, 10.19], [7.53, 8.39, 10.46], [6.48, 10.74, 10.52], [11.72, 1.37, 10.38], [10.49, 3.81, 10.3], [9.0, 6.18, 10.43], [-3.99, 10.11, 10.47], [0.98, 1.47, 10.44], [-0.29, 3.79, 10.52], [-1.84, 6.2, 10.15], [-0.58, 8.54, 10.54]]}, "run_times": ["search for forms and paths on the learned potential PET-MAD, 22 runs (107 to 294 atoms): 2 to 3,846 s each on 8 vCPUs (AMD EPYC, Intel Xeon).", "search for forms and paths on the learned potential PET-MAD, 2 runs (292 to 294 atoms): 8,780 to 16,155 s each on 16 vCPUs (Intel Xeon).", "force constants on the learned potential PET-MAD, from which DFT's optimiser starts, 21 runs (292 to 294 atoms): 96 to 961 s each on 8 vCPUs (AMD EPYC, Intel Xeon).", "r²SCAN relaxations of forms, paths and saddles in the DFT code, 26 runs (292 to 294 atoms): 13 to 205 s each on one H100.", "r²SCAN single point, with a search for lower electronic states, in the DFT code, 23 runs (107 to 294 atoms): 37 to 219 s each on one H100.", "PBEsol stresses of the perfect crystal, for its lattice, in the DFT code (1 atoms): 6 s on 16 vCPUs (AMD EPYC).", "PBEsol single point, with a search for lower electronic states, in the DFT code, 9 runs (107 to 294 atoms): 22 to 51 s each on one H100.", "RPBE stresses of the perfect crystal, for its lattice, in the DFT code (1 atoms): 5 s on 16 vCPUs (AMD EPYC).", "RPBE single point, with a search for lower electronic states, in the DFT code, 9 runs (107 to 294 atoms): 24 to 71 s each on one H100.", "r²SCAN single point, with a search for lower electronic states, in the DFT code (293 atoms): 112 s on one H200.", "PBEsol single point, with a search for lower electronic states, in the DFT code, 2 runs (108 to 293 atoms): 21 to 47 s each on one H200.", "RPBE single point, with a search for lower electronic states, in the DFT code, 2 runs (108 to 293 atoms): 22 to 56 s each on one H200.", "r²SCAN relaxations of forms, paths and saddles in the DFT code, 5 runs (107 to 108 atoms): 292 to 721 s each on 8 vCPUs (AMD EPYC 9755, Intel Xeon)."]}